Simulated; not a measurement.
{"formula": "Na2BaAl4Si4O16", "space_group": "Iba2", "property": "lattice thermal conductivity", "of": {"temperature_K": 300}, "method": {"name": "the phonons' Boltzmann equation with three-phonon, four-phonon and isotope scattering, and wave-like tunnelling between branches, on forces from r²SCAN", "program": "The DFT code, phono3py 4.13 and FourPhonon 1.3, with our own scripts for the force constants", "known_error": "In our test of r²SCAN near 300 K on 44 crystals that are bonded in three dimensions, it lay typically 13% above single crystals' measured values and 50% above polycrystals', and one in ten was off by a factor of 2."}, "notes": ["The conductivity is a mean over directions, for the perfect lattice as it is at 0 K, whether or not that survives to this temperature.", "The force constants were fitted to the forces in 70 randomly displaced supercells, with Born charges found by perturbation theory with r²SCAN.", "The strongest bonds set the cubic forces' share, which says little of a loosely held atom.", "The carriers' medians are weighted by the heat that each mode carries, and that of the free path needn't be the product of the other two. These medians follow whichever modes still carry the heat, so more scattering can raise them.", "Branches are counted from the lowest at each wavevector.", "The phonons' mesh has 90 wavevectors, and a listed mode's share of the heat is that of all its equivalent wavevectors together. The modes nearest Γ also stand for the longer waves that the mesh misses, so their shares, and those of the lowest frequencies, depend on the mesh. The four-phonon rates are sampled at random, so the lifetime and share of a mode that is scattered mostly that way can be far off.", "Tunnelling between branches is in the conductivity, and is left out of the shares of the heat and of the medians.", "An element's sites are numbered in the order in which the structure lists them.", "Wavevectors q are in the reciprocal axes of the conventional cell.", "The remaining notes are on the crystal's structure and ground state.", "The gap in r²SCAN is typically 20 to 30% too narrow, by our tests."], "values": {"conductivity_W_per_m_K": 2.7, "conductivity_by_axis_W_per_m_K": {"a": 2.6, "b": 2.7, "c": 2.9}, "isotopically_pure_conductivity_W_per_m_K": 2.7, "conductivity_in_100_nm_grains_W_per_m_K": 2.3, "conductivity_by_axis_within_one_100_nm_grain_W_per_m_K": {"a": 2.0, "b": 2.3, "c": 2.5}, "frequency_below_which_heat_is_carried_in_100_nm_grains_cm-1": {"50%": 65, "90%": 331}, "percent_of_heat_by_the_lowest_three_branches_in_100_nm_grains": 53, "lattice_thermal_diffusivity_mm2_per_s": 1.3, "isochoric_heat_capacity_MJ_per_m3_K": 2.06, "heat_carriers": {"median_free_path_nm": 24, "median_speed_km_per_s": 3.0, "median_lifetime_ps": 8.8, "percent_of_heat_capacity_that_carries_half_the_heat": 0.54}, "frequency_below_which_heat_is_carried_cm-1": {"50%": 52, "90%": 265}, "percent_of_heat_by_frequency_cm-1": {"0 to 50": 45, "50 to 100": 27, "100 to 150": 8, "150 to 200": 5, "200 to 250": 4, "250 to 300": 3, "300 to 350": 2, "350 to 400": 1, "400 to 450": 1, "over 450": 5}, "percent_of_heat_by_branch": {"1": 25, "2": 29, "3": 10, "4": 1, "5": 3, "6": 1, "7 to 162": 31}, "modes_that_carry_the_most_heat": [{"branch": 1, "at": "q = (1/5, 0, 0)", "equivalent_wavevectors": 2, "frequency_cm-1": 30, "speed_km_per_s": 3.8, "lifetime_ps": 32, "percent_of_heat": 5.2}, {"branch": 2, "at": "q = (1/5, 0, 0)", "equivalent_wavevectors": 2, "frequency_cm-1": 32, "speed_km_per_s": 3.9, "lifetime_ps": 27, "percent_of_heat": 4.7}, {"branch": 3, "at": "q = (0, 0, 1/3)", "equivalent_wavevectors": 2, "frequency_cm-1": 48, "speed_km_per_s": 6.8, "lifetime_ps": 10, "percent_of_heat": 4.0}, {"branch": 1, "at": "q = (1/5, 0, 1/3)", "equivalent_wavevectors": 4, "frequency_cm-1": 35, "speed_km_per_s": 3.2, "lifetime_ps": 20, "percent_of_heat": 3.8}, {"branch": 2, "at": "q = (1/5, 1/3, 1/3)", "equivalent_wavevectors": 8, "frequency_cm-1": 54, "speed_km_per_s": 3.1, "lifetime_ps": 9.0, "percent_of_heat": 3.7}, {"branch": 2, "at": "q = (0, 1/3, 0)", "equivalent_wavevectors": 2, "frequency_cm-1": 45, "speed_km_per_s": 3.7, "lifetime_ps": 15, "percent_of_heat": 3.6}, {"branch": 3, "at": "q = (1/5, 0, 0)", "equivalent_wavevectors": 2, "frequency_cm-1": 42, "speed_km_per_s": 4.9, "lifetime_ps": 13, "percent_of_heat": 3.4}, {"branch": 2, "at": "q = (1/5, 1/3, 0)", "equivalent_wavevectors": 4, "frequency_cm-1": 47, "speed_km_per_s": 3.3, "lifetime_ps": 12, "percent_of_heat": 3.1}], "heat_capacity_weighted_anharmonic_linewidth_percent_of_frequency": 2.1, "cubic_forces_at_classical_thermal_displacements_percent_of_harmonic": 14, "four_phonon_percent_of_heat_carrying_phonons_scattering": 15, "tunnelling_percent_of_conductivity": 32}, "structure": {"cell": {"a": 8.529, "b": 9.984, "c": 16.782}, "sites": [["Na", "8c", 0.0384, 0.1749, 0], ["Ba", "4a", 0, 0, 0.2502], ["Al", "8c", 0.0707, 0.3132, 0.3415], ["Al", "8c", 0.2223, 0.446, 0.0932], ["Si", "8c", 0.0775, 0.3062, 0.6582], ["Si", "8c", 0.2349, 0.4414, 0.9073], ["O", "8c", 0.0037, 0.2907, 0.7464], ["O", "8c", 0.0511, 0.3535, 0.0929], ["O", "8c", 0.0753, 0.3555, 0.9098], ["O", "8c", 0.122, 0.1513, 0.3737], ["O", "8c", 0.1269, 0.1552, 0.6309], ["O", "8c", 0.2137, 0.0116, 0.4968], ["O", "8c", 0.2229, 0.4119, 0.655], ["O", "8c", 0.2241, 0.4294, 0.3484]], "relaxed_in": "r²SCAN", "starting_structure": "a measured one from the Crystallography Open Database"}, "ground_state": {"method": "r²SCAN", "program": "dft", "energy_above_hull_meV_per_atom": 0, "magnetic_order": "none"}, "notes_on_the_results": {"notes": ["The conductivity would be 15% higher without four-phonon scattering, and unchanged in the relaxation-time approximation.", "Our own correction for the longest sound waves, which phono3py's mesh samples poorly, gives 12% of the conductivity.", "The grains' walls are taken to scatter every phonon. The conductivity in grains includes 0.88 W/(m K) of tunnelling, which was calculated again with the walls' scattering added to the modes' widths. The values by axis within one grain include tunnelling.", "Tunnelling isn't calculated again for the mean values without four-phonon scattering and with one isotope of each element, but is held at 0.88 W/(m K).", "By the fitted force constants, the lowest optical mode at Γ is 54 cm⁻¹, with 66% of its kinetic energy on Ba and 23% on O; and the lowest mode of the waves that double the cell, at the zone-boundary point q = (0, 0, 1), is 49 cm⁻¹, moving the atoms mostly along a, with 46% of its kinetic energy on O (13% on O4), 17% on Na, 14% on Si (11% on Si2) and 13% on Al. A mode can be low because its atoms are heavy, so these shares needn't show which atom is held most loosely.", "A separate calculation of its harmonic spectrum, by frozen waves, found no imaginary mode at its own wavevectors."]}, "run_times": {"this_property": ["Drawing of randomly displaced supercells: 9 s on 4 vCPUs (AMD EPYC).", "r²SCAN single point, 74 runs: from 16 s (162 atoms, 4 k-points) to 1.9 min (270 atoms, 4 k-points) on 16 vCPUs, summing to 52 min.", "r²SCAN DFPT permittivity and Born charges with their ground state (54 atoms, 16 k-points, further k-points of its own for the field's response): 66 s on 16 vCPUs (Intel Xeon).", "phono3py and FourPhonon, phonon Boltzmann transport with three-phonon scattering and randomly sampled four-phonon processes, after a fit of force constants to given forces (54 atoms, 90 three-phonon q-points): 41 min on 16 vCPUs (AMD EPYC).", "Together these used 25 vCPU-hours."]}}